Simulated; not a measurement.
{"material": "amorphous B₀.₈Hf₀.₂O₁.₃₇N₀.₁₅ on monolayer WSe₂", "family": "amorphous insulators on monolayer channels", "design": {"channel": "WSe2", "host": "B", "guest": "Hf", "share": 0.2, "nitrogen": 0.1}, "what": "one periodic stack of amorphous B₀.₈Hf₀.₂O₁.₃₇N₀.₁₅ and monolayer WSe₂, with two interfaces", "formula": "Hf12W12B48H8N10O85Se24", "method": "A stack is periodic, with one perfect trigonal prismatic sheet of 12 formula units between the two faces of a film of the insulator. The film was melted and quenched alone by the learned potential PET-MAD, with every mass set to 25 u, and four hydrogens on each face, which extra anions balance (two H₂O in an oxide). Restraints kept it within 21 Å, the anions apart, and each hydrogen on an anion near its face. That potential, with D3's dispersion, laid the sheet on the film and set the stack's height. Then r²SCAN+rVV10 relaxed its atoms for up to about eight steps at Γ, and r²SCAN at one other k-point lined up the sheet and the film's middle by the potentials at their atoms. The insulator's edges are medians over 6 cells of the glass alone, which PET-MAD quenched and r²SCAN relaxed. They are from PBE0 with 1/ε∞ of exact exchange, in one snapshot of PET-MAD's zero-point and 300 K vibrations. The sheet is cut from the 2H crystal, as r²SCAN+rVV10 relaxes that. Its edges are the free sheet's in HSE06, each moved as spin–orbit coupling moves r²SCAN's. The code is our DFT code, but for the crystal, the spin–orbit shifts and the glass's ε∞, which are VASP's.", "check_against_measurements": {"summary": "This method failed its check, against 20 barriers for holes by photoemission on MoS₂ and WS₂ of one or more layers. A change of insulator was 1.31 eV off (root mean square), where 0.5 was allowed and predicting no change gives 1.28. The values were 1.0 eV off, and the worst, one each of TiO₂ and ZnO, 2.5 eV. Three changes of channel on silica were 0.95 eV off, against 0.57. Six conduction edges by internal photoemission were from 0.4 eV too low to 1.4 eV too high. These figures are from before hydrogen was tethered to the anions in the melt. The channel's gap, which the barrier for electrons subtracts, is unchecked, as are the density, the permittivity and the bonds.", "properties": {}}, "caveats": ["The barriers rest on the dipoles of the film's faces, which the potential and the assumed amount of hydrogen set, and the standard errors leave that out. The potential feels no long-range field, and nothing keeps a film unpolarised. So a stack's barriers are for the film's middle, between faces whose own can differ by 2 eV. An insulator that is grown on a sheet may meet it quite differently, and its screening of the sheet's gap isn't included.", "A stack has a gap if r²SCAN gives it over 0.3 eV at its one k-point. The others are averaged in, and the mean is unsound if they are the majority.", "By our own rule, a cell is partly crystallised if its cations' strongest Bragg peak is over half a perfect crystal's. Glassy ones have 0.15 to 0.4 of it, and some lie between.", "The hybrid's gaps of these glasses can miss those of real films by about 2 eV either way. Silica's is 9.9 eV against a measured 8.9 (Afanas'ev and Stesmans, 2000).", "The quick quench leaves defects in some films, such as molecules of water, or silicon with under four anions."], "this_stack": {"electron_barrier_ev": 2.226, "hole_barrier_ev": 4.007, "r2scan_gap_at_one_k_point_ev": 2.306}, "mean_of_all_stacks": {"electron_barrier_ev": 2.152, "hole_barrier_ev": 4.079, "percent_with_a_gap": 100.0}, "partly_crystallised": false, "strongest_bragg_peak_of_the_cations": 0.154, "closest_pair_across_without_hydrogen": {"atoms": "Se–O", "angstrom": 3.19}, "hydrogens_on_no_anion": 0, "oxygens_with_two_or_more_hydrogens": 2, "quench_ps": 14.7, "structure_from_learned_potential": {"lattice_angstrom": [[11.424, 0.0, 0.0], [-5.712, 9.894, 0.0], [0.0, 0.0, 27.97]], "sites_fractional": [["W", 0.1759, 0.6721, 0.0611], ["Se", 0.8434, 0.3397, 0.002], ["Se", 0.8437, 0.3396, 0.1212], ["W", 0.343, 0.0056, 0.0611], ["Se", 0.0097, 0.6725, 0.0015], ["Se", 0.0099, 0.6728, 0.1208], ["W", 0.176, 0.1721, 0.0604], ["Se", 0.8434, 0.8398, 0.0017], ["Se", 0.8429, 0.8384, 0.1211], ["W", 0.3429, 0.5066, 0.0602], ["Se", 0.0088, 0.1719, 0.0018], ["Se", 0.0114, 0.1736, 0.1208], ["W", 0.5096, 0.8385, 0.0618], ["Se", 0.1755, 0.5057, 0.0011], ["Se", 0.1773, 0.5063, 0.1202], ["W", 0.5109, 0.3393, 0.0602], ["Se", 0.1763, 0.0051, 0.0013], ["Se", 0.1763, 0.0063, 0.1201], ["W", 0.6769, 0.6729, 0.061], ["Se", 0.3434, 0.3393, 0.0007], ["Se", 0.344, 0.34, 0.1184], ["W", 0.8441, 0.0057, 0.0619], ["Se", 0.5106, 0.6738, 0.0016], ["Se", 0.5089, 0.6709, 0.1204], ["W", 0.6774, 0.1731, 0.0616], ["Se", 0.3433, 0.8389, 0.0022], ["Se", 0.3426, 0.8389, 0.1209], ["W", 0.8435, 0.5061, 0.0613], ["Se", 0.5108, 0.1715, 0.0015], ["Se", 0.5098, 0.173, 0.1202], ["W", 0.0093, 0.8389, 0.0611], ["Se", 0.6778, 0.5068, 0.0012], ["Se", 0.6755, 0.5053, 0.1203], ["W", 0.0097, 0.3394, 0.0612], ["Se", 0.6774, 0.0051, 0.0031], ["Se", 0.6766, 0.0059, 0.1214], ["B", 0.542, 0.0666, 0.3593], ["O", 0.5293, 0.9904, 0.9023], ["O", 0.0715, 0.2235, 0.4614], ["B", 0.7528, 0.4105, 0.5942], ["O", 0.105, 0.8307, 0.3377], ["B", 0.8645, 0.2531, 0.8778], ["Hf", 0.6635, 0.5689, 0.6572], ["O", 0.4152, 0.806, 0.2834], ["O", 0.5974, 0.3752, 0.2956], ["N", 0.222, 0.1366, 0.6155], ["B", 0.9433, 0.9343, 0.838], ["B", 0.454, 0.1928, 0.7109], ["B", 0.1399, 0.0434, 0.5791], ["B", 0.9463, 0.7105, 0.4617], ["O", 0.8709, 0.0909, 0.6513], ["O", 0.9378, 0.1742, 0.8046], ["O", 0.2768, 0.7072, 0.3855], ["B", 0.6467, 0.763, 0.2509], ["O", 0.4481, 0.5968, 0.5348], ["O", 0.058, 0.282, 0.5414], ["O", 0.7426, 0.3939, 0.7641], ["O", 0.7425, 0.7108, 0.5953], ["B", 0.568, 0.6655, 0.41], ["O", 0.7449, 0.1815, 0.9027], ["O", 0.2218, 0.0632, 0.3846], ["O", 0.3201, 0.5304, 0.8745], ["B", 0.3199, 0.0987, 0.2353], ["O", 0.172, 0.1554, 0.7679], ["O", 0.0334, 0.9583, 0.7223], ["O", 0.1544, 0.7882, 0.5706], ["O", 0.9583, 0.7326, 0.5106], ["O", 0.8816, 0.2087, 0.4192], ["O", 0.0189, 0.9327, 0.5846], ["Hf", 0.29, 0.8418, 0.6236], ["O", 0.8537, 0.5703, 0.2742], ["O", 0.6212, 0.8037, 0.502], ["B", 0.3159, 0.7612, 0.4299], ["O", 0.4252, 0.6003, 0.7696], ["B", 0.8736, 0.5309, 0.3987], ["B", 0.3443, 0.1101, 0.5275], ["O", 0.8204, 0.321, 0.2578], ["O", 0.4517, 0.8462, 0.4376], ["B", 0.7417, 0.632, 0.3734], ["N", 0.5539, 0.1917, 0.7311], ["O", 0.2971, 0.4223, 0.2191], ["O", 0.9176, 0.7052, 0.6575], ["O", 0.3493, 0.2114, 0.2141], ["B", 0.0034, 0.1828, 0.6579], ["O", 0.9867, 0.987, 0.3099], ["O", 0.8697, 0.5874, 0.4436], ["O", 0.3363, 0.5811, 0.3056], ["B", 0.7337, 0.825, 0.6064], ["O", 0.6982, 0.5516, 0.7238], ["O", 0.2301, 0.7427, 0.4671], ["O", 0.8639, 0.3184, 0.8369], ["B", 0.8595, 0.2376, 0.7989], ["O", 0.9729, 0.2339, 0.8871], ["O", 0.0094, 0.7331, 0.7722], ["O", 0.6344, 0.1868, 0.3449], ["O", 0.5847, 0.7809, 0.3894], ["O", 0.2568, 0.4158, 0.4952], ["B", 0.7697, 0.978, 0.6726], ["B", 0.7081, 0.0452, 0.7526], ["B", 0.9484, 0.3558, 0.271], ["Hf", 0.2866, 0.324, 0.6547], ["O", 0.2734, 0.4183, 0.5795], ["O", 0.8418, 0.7602, 0.3719], ["O", 0.6706, 0.4203, 0.6284], ["O", 0.5071, 0.6136, 0.4528], ["B", 0.4033, 0.9094, 0.8875], ["O", 0.5731, 0.9694, 0.3688], ["O", 0.8355, 0.3867, 0.4003], ["O", 0.7198, 0.2864, 0.5765], ["B", 0.4819, 0.3504, 0.3168], ["O", 0.4516, 0.2181, 0.5444], ["Hf", 0.7583, 0.3654, 0.3205], ["O", 0.7352, 0.8503, 0.6549], ["O", 0.0456, 0.8295, 0.4397], ["O", 0.0017, 0.6041, 0.3724], ["B", 0.2634, 0.0867, 0.6544], ["B", 0.9663, 0.1577, 0.43], ["N", 0.0555, 0.3662, 0.242], ["B", 0.656, 0.9074, 0.5338], ["B", 0.2306, 0.8054, 0.8646], ["O", 0.7185, 0.9731, 0.8741], ["O", 0.8158, 0.8872, 0.8197], ["B", 0.1755, 0.3993, 0.231], ["O", 0.4004, 0.0272, 0.3586], ["O", 0.2212, 0.948, 0.6628], ["O", 0.1398, 0.6664, 0.3057], ["O", 0.0147, 0.0626, 0.8572], ["O", 0.3251, 0.7674, 0.8812], ["B", 0.2589, 0.6578, 0.6822], ["B", 0.2558, 0.2908, 0.7739], ["N", 0.5163, 0.6802, 0.2461], ["O", 0.459, 0.9984, 0.6063], ["B", 0.5244, 0.6725, 0.4965], ["B", 0.683, 0.4735, 0.7628], ["B", 0.7309, 0.9381, 0.8278], ["B", 0.3382, 0.4642, 0.3234], ["B", 0.3423, 0.1184, 0.3646], ["B", 0.4275, 0.6948, 0.2782], ["N", 0.0939, 0.2956, 0.6305], ["N", 0.2989, 0.988, 0.2546], ["O", 0.6109, 0.4787, 0.8009], ["O", 0.0744, 0.175, 0.6978], ["B", 0.3294, 0.4777, 0.5353], ["B", 0.981, 0.1591, 0.8494], ["B", 0.0897, 0.0914, 0.7296], ["O", 0.9993, 0.8541, 0.8413], ["O", 0.2398, 0.4026, 0.3556], ["N", 0.7776, 0.8451, 0.2579], ["Hf", 0.2938, 0.8679, 0.3063], ["O", 0.429, 0.4326, 0.3055], ["N", 0.3481, 0.1899, 0.6878], ["O", 0.6345, 0.0107, 0.5248], ["O", 0.2028, 0.057, 0.5324], ["B", 0.3277, 0.5226, 0.7389], ["O", 0.717, 0.9071, 0.5763], ["B", 0.1298, 0.3299, 0.5828], ["B", 0.5352, 0.8644, 0.3996], ["O", 0.3374, 0.7022, 0.6423], ["B", 0.6638, 0.0465, 0.8928], ["O", 0.2533, 0.5611, 0.7121], ["O", 0.698, 0.9833, 0.7102], ["Hf", 0.9342, 0.725, 0.5842], ["O", 0.3089, 0.3409, 0.8167], ["O", 0.4681, 0.489, 0.6546], ["N", 0.5909, 0.6477, 0.8783], ["O", 0.8607, 0.5278, 0.5787], ["Hf", 0.4776, 0.5235, 0.8243], ["B", 0.126, 0.3083, 0.4981], ["O", 0.4125, 0.2453, 0.3483], ["O", 0.2847, 0.3812, 0.7338], ["O", 0.9708, 0.3928, 0.3195], ["N", 0.7625, 0.1911, 0.7613], ["B", 0.0358, 0.7728, 0.8178], ["B", 0.9268, 0.344, 0.4138], ["O", 0.1798, 0.7189, 0.6883], ["B", 0.8833, 0.9179, 0.2846], ["O", 0.3684, 0.0128, 0.5062], ["O", 0.1118, 0.7293, 0.8443], ["Hf", 0.0195, 0.9343, 0.3796], ["O", 0.6108, 0.5906, 0.385], ["O", 0.0599, 0.436, 0.4171], ["O", 0.7677, 0.5246, 0.3663], ["Hf", 0.5642, 0.1205, 0.5548], ["Hf", 0.1511, 0.5196, 0.3563], ["O", 0.9504, 0.0434, 0.4098], ["Hf", 0.1747, 0.8543, 0.5001], ["B", 0.6835, 0.2597, 0.7514], ["O", 0.6637, 0.9602, 0.7922], ["B", 0.0661, 0.6977, 0.3379], ["Hf", 0.0539, 0.8011, 0.7062], ["O", 0.3085, 0.9452, 0.873], ["H", 0.3251, 0.2785, 0.2241], ["H", 0.3806, 0.5112, 0.227], ["H", 0.7727, 0.5762, 0.2697], ["H", 0.8701, 0.5411, 0.2438], ["H", 0.6926, 0.6896, 0.8777], ["H", 0.2281, 0.4581, 0.8715], ["H", 0.5643, 0.6799, 0.9078], ["H", 0.3198, 0.6156, 0.8792]]}, "structure_after_r2scan": {"lattice_angstrom": [[11.424, 0.0, 0.0], [-5.712, 9.894, 0.0], [0.0, 0.0, 27.97]], "sites_fractional": [["W", 0.2236, 0.6806, 0.0642], ["Se", 0.8913, 0.3474, 0.0042], ["Se", 0.8911, 0.3476, 0.1239], ["W", 0.3912, 0.0146, 0.0644], ["Se", 0.0579, 0.6808, 0.004], ["Se", 0.057, 0.6806, 0.1238], ["W", 0.2246, 0.1809, 0.0637], ["Se", 0.8913, 0.8479, 0.004], ["Se", 0.8911, 0.847, 0.1237], ["W", 0.3912, 0.5145, 0.0636], ["Se", 0.0577, 0.1806, 0.0042], ["Se", 0.0585, 0.181, 0.1238], ["W", 0.5577, 0.8474, 0.0645], ["Se", 0.2239, 0.5143, 0.004], ["Se", 0.2244, 0.5144, 0.1234], ["W", 0.5581, 0.3473, 0.0636], ["Se", 0.2247, 0.014, 0.0041], ["Se", 0.2235, 0.0137, 0.1235], ["W", 0.7247, 0.6809, 0.0637], ["Se", 0.3912, 0.3476, 0.0038], ["Se", 0.3923, 0.3484, 0.1228], ["W", 0.8917, 0.0142, 0.0642], ["Se", 0.5578, 0.6817, 0.0043], ["Se", 0.5581, 0.6803, 0.1236], ["W", 0.7244, 0.1812, 0.0641], ["Se", 0.3904, 0.8472, 0.0054], ["Se", 0.3906, 0.8473, 0.1242], ["W", 0.8913, 0.514, 0.0638], ["Se", 0.5574, 0.1801, 0.0042], ["Se", 0.558, 0.1816, 0.124], ["W", 0.0575, 0.8471, 0.0638], ["Se", 0.7248, 0.5142, 0.0039], ["Se", 0.7245, 0.5139, 0.1235], ["W", 0.0575, 0.3472, 0.064], ["Se", 0.7247, 0.0136, 0.005], ["Se", 0.7248, 0.0146, 0.124], ["B", 0.527, 0.0534, 0.3595], ["O", 0.5323, 0.9647, 0.9047], ["O", 0.0736, 0.2165, 0.4605], ["B", 0.7414, 0.4206, 0.5915], ["O", 0.0706, 0.8013, 0.3354], ["B", 0.8519, 0.256, 0.8796], ["Hf", 0.6534, 0.5784, 0.6562], ["O", 0.3883, 0.7777, 0.2855], ["O", 0.5821, 0.3683, 0.3005], ["N", 0.2171, 0.1472, 0.6115], ["B", 0.9615, 0.9593, 0.8369], ["B", 0.4481, 0.2051, 0.7074], ["B", 0.1327, 0.0522, 0.5759], ["B", 0.939, 0.7071, 0.4617], ["O", 0.8635, 0.0974, 0.6486], ["O", 0.9342, 0.1903, 0.8042], ["O", 0.2515, 0.706, 0.3835], ["B", 0.6072, 0.6944, 0.254], ["O", 0.4321, 0.6128, 0.5325], ["O", 0.0505, 0.284, 0.5384], ["O", 0.7327, 0.3992, 0.7633], ["O", 0.7358, 0.7213, 0.5948], ["B", 0.5475, 0.6495, 0.4078], ["O", 0.7362, 0.1772, 0.9058], ["O", 0.1983, 0.0435, 0.3768], ["O", 0.3192, 0.5343, 0.8771], ["B", 0.3113, 0.0846, 0.2449], ["O", 0.1628, 0.1645, 0.7648], ["O", 0.0274, 0.968, 0.7186], ["O", 0.1477, 0.7966, 0.5693], ["O", 0.9489, 0.7412, 0.5097], ["O", 0.8758, 0.197, 0.4227], ["O", 0.0115, 0.942, 0.5825], ["Hf", 0.2862, 0.8551, 0.6213], ["O", 0.8498, 0.5685, 0.2835], ["O", 0.6131, 0.8119, 0.4982], ["B", 0.2992, 0.7572, 0.4284], ["O", 0.4206, 0.6083, 0.7679], ["B", 0.8566, 0.5128, 0.403], ["B", 0.3344, 0.1184, 0.5212], ["O", 0.8053, 0.321, 0.2604], ["O", 0.4366, 0.8311, 0.4345], ["B", 0.7171, 0.609, 0.3783], ["N", 0.5469, 0.201, 0.7275], ["O", 0.2718, 0.3925, 0.2216], ["O", 0.9147, 0.7139, 0.6564], ["O", 0.3471, 0.1986, 0.2233], ["B", 0.9948, 0.1912, 0.6547], ["O", 0.9354, 0.9407, 0.3084], ["O", 0.8687, 0.5794, 0.4472], ["O", 0.309, 0.5553, 0.311], ["B", 0.7229, 0.834, 0.6038], ["O", 0.6912, 0.5577, 0.722], ["O", 0.2207, 0.7446, 0.4672], ["O", 0.8388, 0.3138, 0.8384], ["B", 0.8448, 0.241, 0.7998], ["O", 0.968, 0.2488, 0.8872], ["O", 0.0165, 0.7534, 0.7712], ["O", 0.6209, 0.1746, 0.3467], ["O", 0.5575, 0.7577, 0.3838], ["O", 0.2492, 0.4217, 0.4928], ["B", 0.7508, 0.9904, 0.6674], ["B", 0.7026, 0.0552, 0.7458], ["B", 0.93, 0.342, 0.2731], ["Hf", 0.2767, 0.3339, 0.6521], ["O", 0.2624, 0.4316, 0.5771], ["O", 0.8164, 0.738, 0.3794], ["O", 0.6605, 0.4316, 0.6259], ["O", 0.501, 0.6125, 0.4531], ["B", 0.4062, 0.9001, 0.8885], ["O", 0.5566, 0.9526, 0.3651], ["O", 0.8195, 0.3695, 0.4064], ["O", 0.7059, 0.2956, 0.5735], ["B", 0.4645, 0.335, 0.322], ["O", 0.4412, 0.2281, 0.5375], ["Hf", 0.7414, 0.3558, 0.3236], ["O", 0.7156, 0.8602, 0.6519], ["O", 0.0369, 0.823, 0.4376], ["O", 0.9741, 0.577, 0.3706], ["B", 0.2579, 0.0988, 0.6508], ["B", 0.964, 0.1483, 0.4309], ["N", 0.0336, 0.3504, 0.2432], ["B", 0.6485, 0.9165, 0.5299], ["B", 0.2341, 0.8107, 0.8645], ["O", 0.7239, 0.9955, 0.8618], ["O", 0.8331, 0.9005, 0.8185], ["B", 0.1515, 0.3739, 0.2328], ["O", 0.3864, 0.0127, 0.3632], ["O", 0.2165, 0.9606, 0.66], ["O", 0.1136, 0.6401, 0.3046], ["O", 0.0222, 0.0872, 0.8562], ["O", 0.3075, 0.7603, 0.8899], ["B", 0.2592, 0.6726, 0.6799], ["B", 0.2445, 0.3004, 0.7715], ["N", 0.477, 0.6407, 0.2478], ["O", 0.4491, 0.0112, 0.5996], ["B", 0.5146, 0.6813, 0.4943], ["B", 0.6726, 0.4784, 0.7612], ["B", 0.7456, 0.9507, 0.8191], ["B", 0.3072, 0.4345, 0.3277], ["B", 0.3277, 0.1021, 0.3649], ["B", 0.3963, 0.6644, 0.2808], ["N", 0.083, 0.306, 0.6276], ["N", 0.2861, 0.9724, 0.2647], ["O", 0.5967, 0.4828, 0.798], ["O", 0.0684, 0.1842, 0.6938], ["B", 0.3176, 0.4891, 0.5328], ["B", 0.9809, 0.1782, 0.849], ["B", 0.0828, 0.1008, 0.7261], ["O", 0.0284, 0.889, 0.8395], ["O", 0.2075, 0.3751, 0.3596], ["N", 0.7401, 0.7467, 0.2618], ["Hf", 0.2718, 0.8405, 0.3134], ["O", 0.3965, 0.4021, 0.3094], ["N", 0.3418, 0.2022, 0.6844], ["O", 0.6264, 0.0196, 0.5209], ["O", 0.1932, 0.0604, 0.529], ["B", 0.3237, 0.5326, 0.7366], ["O", 0.7105, 0.9156, 0.5721], ["B", 0.1196, 0.3379, 0.5799], ["B", 0.5166, 0.8472, 0.3955], ["O", 0.3366, 0.7174, 0.6396], ["B", 0.6629, 0.0463, 0.8904], ["O", 0.2537, 0.5754, 0.7092], ["O", 0.6728, 0.01, 0.6993], ["Hf", 0.9274, 0.7343, 0.5834], ["O", 0.2948, 0.3508, 0.8144], ["O", 0.4585, 0.4982, 0.6534], ["N", 0.5915, 0.6757, 0.8708], ["O", 0.8511, 0.537, 0.5763], ["Hf", 0.4679, 0.5303, 0.8236], ["B", 0.1214, 0.3086, 0.4957], ["O", 0.4091, 0.2339, 0.3561], ["O", 0.2751, 0.3904, 0.7312], ["O", 0.9515, 0.3671, 0.3227], ["N", 0.749, 0.1939, 0.7615], ["B", 0.0481, 0.7948, 0.8167], ["B", 0.9154, 0.3316, 0.4181], ["O", 0.1811, 0.7347, 0.6869], ["B", 0.8371, 0.8494, 0.2854], ["O", 0.3589, 0.0229, 0.4984], ["O", 0.1147, 0.7417, 0.8436], ["Hf", 0.9971, 0.9142, 0.3771], ["O", 0.5833, 0.5676, 0.3839], ["O", 0.0476, 0.4285, 0.4209], ["O", 0.743, 0.5023, 0.3745], ["Hf", 0.5553, 0.1323, 0.5483], ["Hf", 0.127, 0.5016, 0.3573], ["O", 0.9442, 0.0324, 0.4104], ["Hf", 0.1662, 0.8598, 0.4986], ["B", 0.6739, 0.2658, 0.7498], ["O", 0.6873, 0.9563, 0.7776], ["B", 0.0326, 0.6687, 0.3343], ["Hf", 0.0526, 0.8128, 0.7043], ["O", 0.3317, 0.9489, 0.865], ["H", 0.3122, 0.2608, 0.228], ["H", 0.3564, 0.4841, 0.2285], ["H", 0.7961, 0.6119, 0.2768], ["H", 0.8735, 0.5476, 0.2527], ["H", 0.6936, 0.7239, 0.8661], ["H", 0.2304, 0.4573, 0.8815], ["H", 0.5725, 0.6983, 0.9038], ["H", 0.3167, 0.6169, 0.8859]]}, "definitions": "The barrier for holes is the channel's valence edge less the insulator's, and that for electrons is the insulator's conduction edge less the channel's. By our own rule, the glass's valence edge passes over one filled level for every 20 anions, which in oxides usually puts it 0.2 to 0.7 eV under the highest, and with nitrogen can put it further. Its conduction edge passes over up to as many empty levels that are spread over fewer than ten atoms.", "run_times": ["r²SCAN and HSE06 on the channel in our DFT code, 2 runs (3 to 12 atoms): 24 to 45 s each on 16 vCPUs (AMD EPYC, Intel Xeon).", "melt, quench and vibrations of the glass with PET-MAD, 6 runs (126 atoms): 2,631 to 3,437 s each on 4 vCPUs (AMD EPYC).", "r²SCAN relaxation of the glass in our DFT code, 6 runs (126 atoms): 269 to 983 s each on 16 vCPUs (AMD EPYC, Intel Xeon).", "levels of the glass in our DFT code, once with HSE06 and twice with dielectric-dependent PBE0, 6 runs (126 atoms): 377 to 813 s each on 16 vCPUs (AMD EPYC, Intel Xeon).", "melt and quench of the film with PET-MAD, 16 runs (163 atoms): 1,675 to 3,183 s each on 4 vCPUs (AMD EPYC, Intel Xeon).", "relaxation of the sheet on the film with PET-MAD and D3, 16 runs (199 atoms): 659 to 969 s each on 4 vCPUs (AMD EPYC).", "r²SCAN+rVV10 relaxation of the stack in our DFT code, 15 runs (199 atoms): 101 to 188 s each on 16 vCPUs (AMD EPYC).", "r²SCAN+rVV10 relaxation of the stack in our DFT code, with no result as it stopped with an error, 2 runs: 272 to 285 s each on 16 vCPUs (AMD EPYC)."]}